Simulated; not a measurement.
{"property": "adsorption energy", "adsorbate": "PH3", "adsorbate_name": "phosphine", "adsorbate_formula": "H3P", "surface": "bare MgO(100)", "series": ["Adsorption of the hydrides of Si, P, S and Cl on bare MgO(100), changing the element", "Adsorption of the hydrides of group 15 on bare MgO(100), changing the element", "Adsorption of PH3 on bare oxides, changing the oxide"], "definition": "The energy of the slab with one adsorbate, less those of the relaxed clean slab and the free adsorbate, so that a negative one means binding. It has no zero-point, thermal or spin–orbit term.", "method": "Plane-wave PAW DFT, with a dipole correction and Gaussian smearing of 0.01 eV, extrapolated to none. r²SCAN+rVV10 relaxed the slabs at a cutoff of 570 eV with the Γ point. rev-vdW-DF2, RPBE-D3, HSE06-D3 and ωB97M-V are self-consistent single points on those structures, at 510 eV (570 for ωB97M-V). D3 is the dftd3 library's, with zero damping for RPBE and Becke–Johnson damping for HSE06. The free adsorbate is in a box, at Γ. The DFT code's cutoffs are the middle of a smooth edge, and its single points have its search for lower electronic states. The slab's runs have no spin, and that with the adsorbate was tested for a magnetic state.", "slab": "The slab was cut from the bulk crystal, with 3 planes, of which the lowest is held. Its back is bare and relaxed. Its cell has 48 Mg and 48 O, and one adsorbate on one side, which is 0.71 per nm².", "search": "The learned potential PET-MAD with D3 proposed poses from 80 starts and 48 further moves. DFT took a few steps in 10 trials, and went on to relax 4. The search was for the whole molecule, and didn't look for its reactions, whose products may lie much lower. Starts were put in contact, so a barrier may lie between the gas and a structure here.", "known_errors": "Against 25 measured energies of small molecules on bare MgO, TiO₂ and ZnO, r²SCAN+rVV10 passed our check. It missed them by 0.12 eV on average (20% of their mean), always binding too strongly, and changes between like cases by 0.08 eV (23%). The other methods' errors in the energies were 9% in rev-vdW-DF2, 17% in RPBE-D3, 24% in HSE06-D3 and 19% in ωB97M-V. None of those adsorbates had P, so this case counts as unchecked. In 76 adsorptions of molecules on silicon and, less often, its oxide and nitride, mostly weak ones, the mean differences from our values corrected to CCSD(T) were 8% (0.05 eV) for r²SCAN+rVV10, 10% for rev-vdW-DF2, 12% for ωB97M-V, 15% for RPBE-D3 and 17% for HSE06-D3. In 70 random cases, two searches that were at least as thorough as this one differed by over 0.05 eV in five (by up to 1.2 eV, or about 50%), and in a sixth only one of them found a minimum with the molecule whole. So a lower structure is missed in a few per cent or more. In 25 cases, 1.3 to 2 times the area moved the energy by 0.02 eV on average (1%), and 0.19 at most. In 27 cases on nine crystalline faces, a slab half as thick again moved it by 0.01 eV on average (1%) and 0.08 at most, but on rutile TiO₂(110) the thickness moved it by up to 0.3 eV (12%).", "adsorption_energy_eV": {"r²SCAN+rVV10": -0.34, "rev-vdW-DF2": -0.27, "RPBE-D3": -0.37, "HSE06-D3": -0.48, "ωB97M-V": -0.34}, "agreement": "The 5 functionals agree on the sign. They span 0.21 eV, or 62% of r²SCAN+rVV10's value.", "in_r²SCAN+rVV10": {"geometry": {"about": "A bond here is a distance within 0.4 Å of the sum of two covalent radii, or 0.3 Å with H.", "binding": "Its P is bonded to 1 Mg of the surface.", "bonds_to_the_surface": {"adsorbate P (which had bonds to 3 H) to surface Mg (which had bonds to 5 O)": {"ang": [2.87], "bond_index_ICOBI": [0.1]}}, "height_of_its_lowest_P_over_the_outermost_Mg_and_O_ang": 2.8, "its_most_changed_bonds_free_and_adsorbed_ang": {"P–H": [[1.419, 1.416], [1.419, 1.422], [1.419, 1.417]]}, "angles_free_and_adsorbed_deg": {"at its bonded P": [[92.8, 92.8, 92.8], [94.4, 94.4, 94.5]]}, "largest_move_in_the_slab_but_for_H_ang": {"Mg": 0.06}, "shortest_distance_to_its_periodic_images_ang": 10.17}, "parts_of_the_energy_eV": {"straining_the_slab": 0.02, "straining_the_adsorbate": 0.01, "joining_the_two_in_those_shapes": -0.37}, "rVV10's_term_within_the_whole_eV": -0.13, "bader_charges_e": {"net_on_the_adsorbate's_atoms": -0.03, "at_its_closest_bonds_before_and_after": {"adsorbate P (which had bonds to 3 H)": [1.52, 1.51], "surface Mg (which had bonds to 5 O)": [1.74, 1.74]}}, "dipole_of_the_free_adsorbate_debye": 0.64, "shift_of_the_vacuum_level_on_adsorption_eV": -0.18, "vibrations": {"about": "Harmonic and unscaled. The slab is fixed but for atoms bonded to the adsorbate (unless 6.5 or more times as heavy as their partner), so some modes are partly the slab's. The zero-point change is with all of it fixed. The adsorbed list has only modes with over 12% of their kinetic energy on the adsorbate, so it may lack the Mg–P stretching against the surface, in which mostly the slab's lighter atom moves. Modes against the surface are rough, and those under 100 cm⁻¹ aren't listed.", "free_per_cm": [2404, 2403, 2392, 1132, 1132, 1000], "adsorbed_per_cm": [2413, 2405, 2370, 1125, 1112, 1004, 308, 273, 248, 164], "change_of_zero_point_energy_on_adsorption_eV": 0.05}, "other_relaxed_structures": [{"binding": "No atom of it is within bonding distance of the surface, and it has no ordinary hydrogen bond.", "energy_from_the_same_zero_eV": -0.24}], "structure": {"about": "In Å, from the slab's nearest atom, with z along the outward normal.", "cell_ang": [[11.866, 0.0, 0.0], [0.0, 11.866, 0.0], [0.0, 0.0, 21.0]], "adsorbate": ["P 0.56 -0.55 2.76", "H 0.20 -0.18 4.09", "H 0.49 -1.94 3.01", "H 1.95 -0.46 3.00"], "nearest_atoms_of_the_slab": ["Mg 0.00 0.00 0.00", "O 1.50 -1.50 -0.01", "Mg 2.98 0.00 -0.07", "Mg 0.00 -2.98 -0.07", "O 1.50 1.48 -0.02", "O -1.48 -1.50 -0.02", "O -1.48 1.48 -0.02", "O 4.46 -1.49 -0.02", "O 1.49 -4.46 -0.02", "Mg 2.98 -2.98 -0.06"]}}, "orbital_levels_from_the_vacuum_eV": {"about": "A thin slab's edges differ from a thick crystal's, and may be those of either face. An empty level within 1.2 eV of the vacuum is left out.", "r²SCAN+rVV10": {"clean_slab_over_the_whole_zone": {"highest_filled": -5.45, "lowest_empty": -1.36}, "free_adsorbate": {"highest_filled": -6.95}, "with_the_adsorbate_on_the_mesh": {"highest_filled": -5.27, "lowest_empty": -1.22, "shares_of_those_on_the_adsorbate": [0.0, 0.13]}}, "HSE06": {"clean_slab_over_the_whole_zone": {"highest_filled": -6.1, "lowest_empty": -1.22}, "free_adsorbate": {"highest_filled": -7.51}, "with_the_adsorbate_on_the_mesh": {"highest_filled": -5.93, "shares_of_those_on_the_adsorbate": [0.0]}}}, "runs_below": "They are those on the slab with its adsorbate, and any that ran out of memory. The references' had like inputs, and are left out with their warnings. The first steps were stopped after six on purpose, which the DFT code can call a failure.", "run_times": ["search for poses with the learned potential PET-MAD-S 1.6.0 and D3 (100 atoms): 614 s on 16 vCPUs (Intel Xeon).", "r²SCAN+rVV10 first steps from several poses in the DFT code, 3 runs (100 atoms): 177 to 516 s each on 8 vCPUs (AMD EPYC, Intel Xeon).", "r²SCAN+rVV10 relaxation, 3 runs (100 atoms): 34 to 92 s each on 8 vCPUs (AMD EPYC).", "r²SCAN+rVV10 forces at displaced structures, for vibrations, in the DFT code (100 atoms): 665 s on 8 vCPUs (AMD EPYC).", "r²SCAN+rVV10 single point, 3 runs (100 atoms): 98 to 171 s each on 8 vCPUs (AMD EPYC).", "rev-vdW-DF2 and RPBE single points (100 atoms): 45 s on 8 vCPUs (AMD EPYC).", "HSE06 single point (100 atoms): 15 s on one H200.", "ωB97M-V single point (100 atoms): 21 s on one H200."]}